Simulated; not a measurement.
{"formula": "C16H14Cl2Cu2N2O2", "space_group": "P2_1/c", "property": "orbital make-up of the electronic states", "method": {"name": "r²SCAN+rVV10, with Löwdin's projections of the states", "program": "our DFT code", "known_error": "In our tests on 61 crystals, our DFT code and VASP agreed within 0.05 eV on a centre and 1 point on a share nine times in ten, but another choice of orbitals often changes a share by 10 to 60% of itself, and typically moves a centre by 0.1 eV, or by 0.3 for an early metal's d and 0.7 for a metal's p."}, "notes": ["Our DFT code projects the states on free atoms' orbitals, made orthogonal by Löwdin's method, and our own script averages over energy, so counts and shares are approximate.", "A shell's centre is the mean energy of the middle 80% of its filled states, over all its element's atoms, and its marks are the means around their 10% and 90% points. Its count includes its share of the bonds, so a formally empty shell has one too.", "Energies are from the valence-band top, and states are counted down to −12 eV. A shell may have gaps between its marks, so its centre is a mean and needn't be a level. Weight in a distant band can pull a mark far out, and the centre too.", "The shares of the highest filled and the lowest empty state are means over any states that are degenerate with them. Those within 0.3 eV can differ, since a flatter band nearby can outweigh that state.", "The rest of the states lies in shells that aren't named, such as most elements' outer s, or in no orbital, as between the atoms. Most metals' empty p shells aren't projected on, so their neighbours' counts and shares take in part of that weight.", "The remaining notes are on the crystal's structure and ground state.", "r²SCAN binds monovalent Cu in halides too weakly against divalent Cu and the metal, by 0.3 to 0.5 eV for each Cu atom in our tests against measurement. So it makes the real CuCl, CuBr and CuI unstable, and halides with less Cu too stable.", "r²SCAN+rVV10 puts Cu's and Ag's filled d levels too high, so such a compound's gap is typically 0.6 to 1.1 eV too narrow, and can close."], "caution": "Some of these results are doubtful; see the notes after them.", "structure": {"cell": {"a": 10.234, "b": 6.032, "c": 13.545, "beta": 109.15}, "sites": [["N", "4e", 0.232, 0.052, 0.2221], ["H", "4e", 0.0046, 0.09, 0.5679], ["H", "4e", 0.057, 0.2582, 0.8481], ["H", "4e", 0.1529, 0.5897, 0.446], ["H", "4e", 0.1938, 0.7664, 0.7601], ["H", "4e", 0.2534, 0.128, 0.6754], ["H", "4e", 0.3652, 0.1611, 0.92], ["H", "4e", 0.389, 0.6975, 0.5723], ["Cu", "4e", 0.4274, 0.048, 0.3101], ["C", "4e", 0.0079, 0.6141, 0.6567], ["C", "4e", 0.0427, 0.2426, 0.6089], ["C", "4e", 0.045, 0.5785, 0.3979], ["C", "4e", 0.1468, 0.6203, 0.7162], ["C", "4e", 0.1806, 0.2379, 0.169], ["C", "4e", 0.3545, 0.0182, 0.4925], ["C", "4e", 0.4206, 0.1841, 0.4444], ["C", "4e", 0.4419, 0.6639, 0.0508], ["O", "4e", 0.2308, 0.0296, 0.4829], ["Cl", "4e", 0.4665, 0.6514, 0.3089]], "relaxed_in": "r²SCAN+rVV10", "starting_structure": "a measured one from the Crystallography Open Database"}, "values": {"filled_shells": {"N 2p": {"electrons_per_atom": 3.6, "centre_eV": -5.3, "lower_mark_eV": -10.4, "upper_mark_eV": -1.7}, "H 1s": {"electrons_per_atom": 0.7, "centre_eV": -6.32, "lower_mark_eV": -10.5, "upper_mark_eV": -3.5}, "Cu 3d": {"electrons_per_atom": 9.5, "centre_eV": -1.39, "lower_mark_eV": -3.3, "upper_mark_eV": -0.2}, "C 2p": {"electrons_per_atom": 2.8, "centre_eV": -5.42, "lower_mark_eV": -10.1, "upper_mark_eV": -1.7}, "O 2p": {"electrons_per_atom": 4.6, "centre_eV": -3.49, "lower_mark_eV": -7.0, "upper_mark_eV": -0.8}, "Cl 3p": {"electrons_per_atom": 5.7, "centre_eV": -2.27, "lower_mark_eV": -3.8, "upper_mark_eV": -0.3}}, "shares_within_0.3_eV_of_the_valence_band_top_percent": {"Cu 3d": 57, "Cl 3p": 27, "C 2p": 7, "O 2p": 4, "N 2p": 2, "the rest": 3}, "shares_within_0.3_eV_of_the_conduction_band_bottom_percent": {"C 2p": 44, "O 2p": 27, "Cu 3d": 18, "Cl 3p": 4, "N 2p": 3, "H 1s": 1, "the rest": 3}, "shares_of_the_highest_filled_state_percent": {"Cu 3d": 58, "Cl 3p": 32, "C 2p": 4, "N 2p": 1, "O 2p": 1, "the rest": 3}, "shares_of_the_lowest_empty_state_percent": {"C 2p": 45, "O 2p": 26, "Cu 3d": 18, "Cl 3p": 4, "N 2p": 3, "H 1s": 1, "the rest": 3}}, "ground_state": {"method": "r²SCAN+rVV10", "program": "our DFT code", "energy_above_hull_meV_per_atom": 248, "magnetic_order": "none"}, "notes_on_the_results": {"notes": ["What a shell has below the lowest energy that is counted, as in the 2s bands of N, O and F, is left out, so its count can be short. That limit may run through a band here, so the marks and centres of N 2p, H 1s and C 2p may depend on it.", "The remaining notes are on the crystal's structure and ground state.", "Its volume ends 5% smaller than in the measured structure from which it began. The calculation leaves out thermal and zero-point expansion."]}, "run_times": {"this_property": ["Our DFT code, r²SCAN+rVV10 single point with density of states (76 atoms, 36 k-points, 270-point k-mesh for the density of states): 2.5 min on 16 vCPUs (AMD EPYC)."]}}